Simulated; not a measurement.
{"formula": "BeTe", "space_group": "F-43m", "property": "refractive index and optical absorption", "method": {"name": "r²SCAN by independent particles, moved to HSE06's gap, without excitons, local fields, phonons or spin–orbit coupling", "program": "dft", "known_error": "In our tests on 54 crystals with direct gaps over 1.2 eV, it missed the refractive index measured below the gap by 3% on average, while Abbe numbers were about a quarter too high, and absorption near the edge was often only half the measured."}, "notes": ["The onsets share the error of HSE06's gap. In our tests on 150 semiconductors to which it gave 1 to 4 eV, HSE06 missed the measured gap by 0.3 eV on average, and was up to about 1 eV too narrow in ionic ones.", "The remaining notes are on the crystal's structure and ground state.", "The gap in r²SCAN is typically 20 to 30% too narrow, by our tests.", "With spin–orbit coupling a gap in r²SCAN is usually too narrow, so it needn't be nearer the real one than the gap without."], "caution": "Some of these results are doubtful; see the notes after them.", "values": {"refractive_index_at_long_wavelengths": 2.59, "electronic_permittivity": 6.69, "refractive_index_at_589_nm": 2.73, "abbe_number": 16, "onset_of_direct_absorption_at_1_per_μm_eV": 4.48, "onset_above_band_gap_eV": 1.79, "onset_of_direct_absorption_at_10_per_μm_eV": 4.55, "direct_absorption_at_589_nm_per_μm": 0, "efficiency_of_an_ideal_solar_cell_0.5_μm_thick_by_direct_absorption_percent": 0.0}, "measured": ["Measured: electronic permittivity 7 (zinc blende, 298 K, infrared reflection).", "Measured: electronic permittivity 6.9.", "Measured: refractive index 2.65 (at 589 nm)."], "structure": {"cell": {"a": 5.658}, "sites": [["Be", "4a", 0, 0, 0], ["Te", "4c", 0.25, 0.25, 0.25]], "relaxed_in": "r²SCAN", "starting_structure": "a calculated one from the Materials Project"}, "ground_state": {"method": "r²SCAN", "program": "dft", "energy_above_hull_meV_per_atom": 0, "magnetic_order": "none"}, "notes_on_the_results": {"notes": ["Every transition is moved up by 0.44 eV, which makes the least direct gap 4.48 eV, as in HSE06. The band gap in HSE06 is 2.69 eV, and without phonons nothing is absorbed between the two.", "The transition across r²SCAN's least direct gap, at Γ, is allowed: its Kane energy 2|p|²/m is 10 eV, as a mean over polarisations. Several states lie at each end, and the Kane energy is summed over those at one end.", "Up to 11 eV, the mean ε₂, smoothed, has a peak of 33 at 5.9 eV.", "Sunlight (AM1.5G) offers 4.0 mA/cm² above the band gap of 2.69 eV, of which a film 500 nm thick on a mirror, with no reflection at its front, absorbs 0.0. With only the radiative loss of a perfect absorber with that gap, a film's efficiency would be 0.0%. That counts only direct absorption. With so indirect a gap a real film also absorbs with a phonon's help, as silicon does, and could be far more efficient.", "Spin–orbit coupling, which is left out, narrows the least direct gap by 0.36 eV, and may move the onsets by as much. A solar cell's efficiency could be far from this one."]}, "run_times": {"this_property": ["HSE06 single point (2 atoms, 6×6×6 k-mesh): 3 s on 16 vCPUs (AMD EPYC).", "r²SCAN single point with independent-particle optics, 2 runs (2 atoms, 7×7×7 k-mesh): 2 s (1 k-point for the optics, 6 empty bands) and 5 s (10 empty bands) on 4 vCPUs (Intel Xeon).", "Together these used 76 vCPU-seconds."]}}